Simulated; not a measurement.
{"formula": "Cu2HgSiTe2S2", "space_group": "C2", "property": "point defect", "of": {"defect": "Cu vacancy"}, "method": {"name": "r²SCAN supercell at one k-point, searched from several starting structures in PBEsol, corrected for its size, and set against HSE06's band edges", "program": "VASP 6.6.1, with our DFT code for the band edges and the permittivity, and pydefect 0.10.1 for the correction"}, "notes": ["The remaining notes are on the crystal's structure and ground state.", "r²SCAN puts Cu's and Ag's filled d levels too high, so such a compound's gap is typically 0.6 to 1.1 eV too narrow, and can close."], "caution": "Some of these results are doubtful; see the notes after them.", "structure": {"cell": {"a": 12.314, "b": 5.816, "c": 5.8, "beta": 116.01}, "sites": [["Cu", "4c", 0.2499, 0, 0.3033], ["Hg", "2a", 0, 0.5007, 0], ["Si", "2b", 0, 0.0482, 0.5], ["Te", "4c", 0.1412, 0.7927, 0.861], ["S", "4c", 0.1261, 0.2376, 0.4032]], "relaxed_in": "r²SCAN", "starting_structure": "a calculated one from the Open Quantum Materials Database"}, "values": {"host_band_gap_eV": 1.01, "stable_charges": [0, -1], "transition_levels": [{"charges": "0/-1", "above_valence_band_eV": 0.02, "below_conduction_band_eV": 0.99, "kind": "shallow acceptor"}], "formation_energy_with_fermi_level_at_valence_band_top_eV": {"0": 0.68, "-1": 0.7}, "formation_energy_with_fermi_level_in_mid_gap_eV": 0.19, "growth_for_these_energies": {"favours_the_defect": "most", "chemical_potentials_from_elements_at_0_K_eV": {"Cu": -0.03}, "in_equilibrium_with": ["the phases into which the crystal would decompose, in its place", "solid Cu₄Si from our own calculations", "solid SiS₂ from the Materials Project", "solid Cu₅Si₂S₇ (structure by analogy)"]}}, "ground_state": {"method": "r²SCAN", "program": "our DFT code", "energy_above_hull_meV_per_atom": 76, "magnetic_order": "none"}, "notes_on_the_results": {"notes": ["Charges from +1 to −1 were calculated, in a supercell of 48 atoms whose images lie 10.8 Å apart. There, at one mean-value k-point, away from Γ, VASP relaxed six defect structures with PBEsol, and then, with r²SCAN, the best at each charge that the defect held. A relaxation stops, often at its first step in the second functional, once it is predicted to gain under 4 meV more in the first or 8 meV in the second, and that gain is counted. One that runs out of steps may have up to 50 meV left. The size correction (after Kumagai and Oba) uses a static permittivity of 12.1 to 15.4 by axis, from our DFT code's perturbation theory with r²SCAN. That functional gives this crystal a direct gap of only 0.39 eV, so the permittivity is a rough one, from a coarse k-mesh that avoids the points of high symmetry.", "Aligned by the mean electrostatic potential, HSE06's valence-band top lies 0.51 eV below r²SCAN's, and its conduction-band bottom 0.12 eV above r²SCAN's, whose gap is 0.39 eV with the supercell's settings. These values leave out spin–orbit coupling, which narrows the ground state's gap by 0.04 eV. Unless it is said below, a deep level stays put while those edges move, so its depth changes by that edge's shift.", "The level (0/−1) is shallow: no deeper state of its hole was found by a search that began in PBEsol, and a hydrogen-like model with a calculated band mass of 0.34 free-electron masses binds it by roughly 0.023 eV.", "At a charge of −1, its 2 nearest S (at first 2.30 Å away) move about 0.05 Å outwards, and its 2 nearest Te (at first 2.60 Å away) move about 0.1 Å inwards.", "These energies put the crystal 76 meV per atom above its competing phases of other formulas, so it is taken as level with them, which narrows the chemical potentials' range or fixes them.", "With the Fermi level less than 0.31 eV below the conduction-band bottom its energy is below zero, so it would form until it had pushed the Fermi level back. No growth is in equilibrium with so unstable a crystal. Its own atoms' chemical potentials are on average 0.08 eV higher than those that are used, and one element's may be many times that, which would shift the formation energies, but not the levels."], "on_the_method": {"known_error": "This sort of defect wasn't checked systematically, but donors' levels deeper than 0.1 eV were 0.4 eV from measured ones on average, and anion vacancies' 0.6 eV; formation energies were 0.5 eV off for Schottky and Frenkel pairs, nearly all in halides, and a like calculation of neutral oxygen vacancies was 0.8 eV off."}}, "run_times": {"this_property": ["Our DFT code, r²SCAN single point (8 atoms, 48 k-points): 9 s on 4 vCPUs (AMD EPYC).", "Our DFT code, HSE06 single point with band energies (8 atoms, 75 k-points, bands at 2 k-points): 3.2 min on 16 vCPUs (Intel Xeon).", "Our DFT code, r²SCAN single point with band energies (8 atoms, 5×5×5 k-mesh, bands at 4 k-points): 17 s on 4 vCPUs (AMD EPYC).", "Our DFT code, r²SCAN DFPT permittivity and Born charges with their ground state (8 atoms, 50 k-points): 2.5 min on 16 vCPUs (AMD EPYC).", "Our DFT code, r²SCAN DFPT Γ-point phonons with their ground state (8 atoms, 50 k-points): 13 min on 16 vCPUs (Intel Xeon).", "pydefect, finite-size charge corrections, 5 runs: 2 to 3 s each on 4 vCPUs (AMD EPYC), summing to 13 s.", "Its runs, timed or not, include those on the perfect crystal, and any on an element, but not those behind its hull of competing phases."]}}